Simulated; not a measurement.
{"formula": "NiGeF6", "space_group": "P-31c", "property": "altermagnetism and spin splitting", "method": {"name": "r²SCAN+U (U = 2.4 eV on Ni)", "program": "dft", "known_error": "Its classing of a given order agreed with a second analysis for all 137 antiferromagnets in our tests, so it is as sure as the calculated order and structure."}, "notes": ["The remaining notes are on the crystal's structure and ground state.", "In our tests on five chlorides and bromides, the gap in r²SCAN with a U was up to 1.5 eV too narrow. We have tested no fluoride, whose gap may be several eV too narrow.", "r²SCAN+U can choose the wrong magnetic order, or give one to a crystal that really has none."], "caution": "The crystal's structure or ground state is in some doubt; see the notes after the results.", "values": {"is_altermagnet": false, "largest_spin_moment_within_a_sphere_μB": 1.77}, "structure": {"cell": {"a": 4.785, "c": 8.95}, "sites": [["Ni", "2c", "1/3", "2/3", 0.25], ["Ge", "2b", 0, 0, 0], ["F", "12i", 0.011, 0.313, 0.1166]], "relaxed_in": "r²SCAN+U (U = 2.4 eV on Ni)", "starting_structure": "a calculated one from the Alexandria database"}, "ground_state": {"method": "r²SCAN+U", "program": "dft", "energy_above_hull_meV_per_atom": 15, "magnetic_order": "antiferromagnetic"}, "notes_on_the_results": {"notes": ["In the calculated order, spins are parallel out to 4.79 Å, and opposed in all of the Ni–Ni pairs at 5.26 Å and in all at 7.11 Å. The real crystal's pattern can be another.", "It isn't an altermagnet, since an inversion takes one spin's atoms to the other's, which makes the two spins' bands the same at every k-point. None of the orders that were searched is one.", "The remaining notes are on the crystal's structure and ground state.", "The crystal lies 15 meV per atom above another structure of this formula, one built by analogy with a form of NiSnF₆, in space group R-3."]}}